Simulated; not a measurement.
{"formula": "Na2ZrSn3Se6", "space_group": "C2/m", "property": "orbital make-up of the electronic states", "method": {"name": "r²SCAN+rVV10, with Löwdin's projections of the states", "program": "our DFT code", "known_error": "In our tests on 61 crystals, our DFT code and VASP agreed within 0.05 eV on a centre and 1 point on a share nine times in ten, but another choice of orbitals often changes a share by 10 to 60% of itself, and typically moves a centre by 0.1 eV, or by 0.3 for an early metal's d and 0.7 for a metal's p."}, "notes": ["Our DFT code projects the states on free atoms' orbitals, made orthogonal by Löwdin's method, and our own script averages over energy, so counts and shares are approximate.", "A shell's centre is the mean energy of the middle 80% of its filled states, over all its element's atoms, and its marks are the means around their 10% and 90% points. Its count includes its share of the bonds, so a formally empty shell has one too.", "Energies are from the valence-band top, and states are counted down to −17 eV. A shell may have gaps between its marks, so its centre is a mean and needn't be a level. Weight in a distant band can pull a mark far out, and the centre too.", "The shares of the highest filled and the lowest empty state are means over any states that are degenerate with them. Those within 0.3 eV can differ, since a flatter band nearby can outweigh that state.", "The rest of the states lies in shells that aren't named, such as most elements' outer s, or in no orbital, as between the atoms. Most metals' empty p shells aren't projected on, so their neighbours' counts and shares take in part of that weight.", "These states are calculated without spin–orbit coupling, which would split Se 4p and Sn 5p."], "caution": "The crystal's structure or ground state is in some doubt; see the notes after the results.", "values": {"filled_shells": {"Zr 4d": {"electrons_per_atom": 2.7, "centre_eV": null, "lower_mark_eV": null, "upper_mark_eV": -1.3}, "Sn 5s": {"electrons_per_atom": 1.9, "centre_eV": -6.16, "lower_mark_eV": -8.9, "upper_mark_eV": -1.2}, "Sn 5p": {"electrons_per_atom": 1.7, "centre_eV": null, "lower_mark_eV": null, "upper_mark_eV": -2.4}, "Se 4p": {"electrons_per_atom": 4.7, "centre_eV": -3.24, "lower_mark_eV": -5.6, "upper_mark_eV": -1.6}}, "shares_within_0.3_eV_of_the_valence_band_top_percent": {"Se 4p": 65, "Sn 5s": 25, "Zr 4d": 4, "Sn 5p": 3, "the rest": 4}, "shares_within_0.3_eV_of_the_conduction_band_bottom_percent": {"Zr 4d": 68, "Sn 5p": 15, "Se 4p": 7, "the rest": 9}, "shares_of_the_highest_filled_state_percent": {"Se 4p": 69, "Sn 5s": 26, "Sn 5p": 1, "the rest": 4}, "shares_of_the_lowest_empty_state_percent": {"Zr 4d": 67, "Sn 5p": 20, "Se 4p": 4, "the rest": 10}}, "structure": {"cell": {"a": 7.228, "b": 12.482, "c": 7.198, "beta": 108.92}, "sites": [["Na", "4g", 0, 0.3314, 0], ["Zr", "2a", 0, 0, 0], ["Sn", "2d", 0, 0.5, 0.5], ["Sn", "4h", 0, 0.1623, 0.5], ["Se", "4i", 0.2258, 0, 0.7541], ["Se", "8j", 0.2304, 0.1512, 0.2306]], "relaxed_in": "r²SCAN+rVV10", "starting_structure": "a calculated one from the Alexandria database"}, "ground_state": {"method": "r²SCAN+rVV10", "program": "our DFT code", "energy_above_hull_meV_per_atom": 48, "magnetic_order": "none"}, "notes_on_the_results": {"notes": ["Part of Zr 4d lies far down, among the s bands, which pull its lower mark down to −9.7 eV, and can pull its centre too, which comes out at −3.49 eV, so neither is given as a value.", "Part of Sn 5p lies far down, among the s bands, which pull its lower mark down to −13.3 eV, and can pull its centre too, which comes out at −4.92 eV, so neither is given as a value.", "The remaining notes are on the crystal's structure and ground state.", "At its size, the gap in r²SCAN+rVV10 is typically 20 to 40% too narrow, by our tests, and can be under half the real one."]}, "run_times": {"this_property": ["Our DFT code, r²SCAN+rVV10 single point with density of states (12 atoms, 5×5×5 k-mesh, 800-point k-mesh for the density of states): 69 s on 16 vCPUs (Intel Xeon)."]}}